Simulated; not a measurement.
{"formula": "Li3PS4", "space_group": "Pmn2_1", "property": "quasiparticle band gap", "method": {"name": "G₀W₀ from r²SCAN, without phonons or spin–orbit coupling", "program": "dft", "known_error": "In our tests on 44 semiconductors without heavy atoms, none an oxide, G₀W₀ from r²SCAN missed the measured band gap by 0.15 eV on average, and was more often too wide."}, "notes": ["Excitons absorb light below this gap: by some tens of meV in a covalent semiconductor, by up to several tenths of an eV in an oxide, and by 1 to 4 eV where molecular ions or separate groups, such as NO₂⁻ or VO₄³⁻, hold them.", "The DFT code gives the quasiparticle levels, and our own scripts extrapolate them in plane waves and k-points and interpolate them onto a denser mesh of k-points.", "Coordinates of k are in the reciprocal axes of the conventional cell."], "values": {"band_gap_eV": 4.96, "gap_type": "direct, or nearly so", "valence_top_at": "zone-boundary point k = (0, 0.5, 0)", "conduction_bottom_at": "zone-boundary point k = (0, 0.5, 0)", "least_direct_gap_eV": 4.96, "numerical_error_eV": 0.06, "quasiparticle_weight_at_valence_top": 0.78, "quasiparticle_weight_at_conduction_bottom": 0.81, "gap_between_the_same_states_in_r²SCAN_eV": 3.17, "gap_between_the_same_states_with_bare_exchange_eV": 10.4}, "structure": {"cell": {"a": 7.732, "b": 6.578, "c": 6.188}, "sites": [["Li", "2a", 0, 0.1467, 0], ["Li", "4b", 0.2435, 0.3162, 0.4904], ["P", "2a", 0, 0.8181, 0.4898], ["S", "2a", 0, 0.1117, 0.6001], ["S", "2a", 0, 0.8096, 0.1583], ["S", "4b", 0.2177, 0.6727, 0.5993]], "relaxed_in": "r²SCAN", "starting_structure": "a calculated one from the Materials Cloud three-dimensional crystals database, as copied in the data set Massive Atomic Diversity"}, "ground_state": {"method": "r²SCAN", "program": "dft", "energy_above_hull_meV_per_atom": 0, "band_gap_eV": 3.17, "magnetic_order": "none"}, "notes_on_the_results": {"notes": ["Other k-points, in another valley or along a flat band, lie so near an edge in energy that whether the gap is direct is too close to tell. Taken at face value, the conduction band is 0.03 eV higher at a point near k = (0, 0.5, 0.27) than at the zone-boundary point k = (0, 0.5, 0).", "On 16 k-points, with the screening and the empty bands cut off at 100 eV, G₀W₀'s gap is an unconverged 4.80 eV. Extrapolating the mesh, from 8 and 16 points, changes that by 0.00 eV. Extrapolating the basis, by runs with harder PAW files and cutoffs of up to 260 eV on a coarser mesh, and by a remainder that is fitted to higher cutoffs in small cells, changes it by +0.15 eV. The numerical error is about ±0.06 eV, mostly from the basis."]}, "run_times": {"this_property": ["G₀W₀@r²SCAN quasiparticle energies with their ground state, 5 runs (16 atoms): from 18 s (2 k-points, 753 bands, 100 eV screening cutoff) to 95 s (16 k-points, 753 bands, 100 eV screening cutoff) on 4 vCPUs (Intel Xeon), summing to 4.5 min.", "G₀W₀@r²SCAN quasiparticle energies with their ground state (16 atoms, 2 k-points, 3,034 bands, 260 eV screening cutoff): 62 s on 16 vCPUs (Intel Xeon).", "r²SCAN single point with band energies (16 atoms, 36 k-points, bands at 2 k-points): 9 s on 4 vCPUs (Intel Xeon).", "Together these used 35 vCPU-minutes."]}}